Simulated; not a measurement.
{"formula": "Si2O3Cl2", "space_group": "R-3", "property": "band gap under pressure", "method": {"name": "r²SCAN+rVV10, from cells of slightly less and more volume with the shape and atoms relaxed, at 0 K", "program": "dft", "known_error": "In our tests of r²SCAN on nine mostly stiff crystals without moments, the gap's dE/d ln V was on average 1.0 eV from the measured one and its dE/dP 7 meV per GPa, though a soft crystal's error per GPa can be many times that."}, "notes": ["Its molecules, chains or layers are only weakly bound to one another, so the modulus, and any slope per GPa, is rough.", "The remaining notes are on the crystal's structure and ground state.", "In a crystal of molecules, the gap in r²SCAN+rVV10 was typically 35 to 45% narrower than by G₀W₀ in our tests."], "caution": "Some of these results are doubtful; see the notes after them.", "values": {"gap_slope_with_pressure_meV_per_GPa": -66.3, "gap_slope_with_log_volume_eV": 0.66, "least_direct_gap_slope_with_log_volume_eV": 0.66, "hydrostatic_bulk_modulus_GPa": 9.9}, "structure": {"cell": {"a": 12.051, "c": 12.856}, "sites": [["Si", "6c", 0, 0, 0.2093], ["Si", "18f", 0.0077, 0.2135, 0.0694], ["O", "18f", 0.0049, 0.1287, 0.1674], ["O", "18f", 0.0807, 0.5458, 0.6646], ["Cl", "6c", 0, 0, 0.3653], ["Cl", "18f", 0.0256, 0.3164, 0.4533]], "relaxed_in": "r²SCAN+rVV10", "starting_structure": "a measured one from the Crystallography Open Database"}, "ground_state": {"method": "r²SCAN+rVV10", "program": "dft", "energy_above_hull_meV_per_atom": 34, "band_gap_eV": 6.27, "magnetic_order": "none"}, "notes_on_the_results": {"notes": ["With 2% less and more volume (steps of 0.02 in ln V), and the shape and atoms relaxed, the pressure changes by +0.22 and −0.18 GPa, which is a bulk modulus of 9.9 GPa. Each 1% of volume changes a by 0.40% and c by 0.21%.", "The r²SCAN+rVV10 gap changes by −13 meV when squeezed and by +13 meV when stretched, so dE/d ln V is 0.66 eV and dE/dP is −66.3 meV per GPa.", "The gap stays direct, so the least direct gap has nearly the same slope.", "Its elastic constants didn't settle whether the structure is mechanically stable, and these results are for it with its symmetry kept.", "A slope of under 1 eV in the volume is within the method's error, so even its sign is unsure.", "The remaining notes are on the crystal's structure and ground state.", "Its volume ends 5% smaller than in the measured structure from which it began. The calculation leaves out thermal and zero-point expansion."]}, "run_times": {"this_property": ["r²SCAN+rVV10 relaxation in a fixed cell, 7 runs (28 atoms, 81 k-points): from 7 s (2 steps) to 35 s (6 steps) on 16 vCPUs, summing to 1.9 min.", "r²SCAN+rVV10 single point with band energies, 3 runs (28 atoms, 3×3×3 k-mesh, bands at 28 k-points): 8 to 15 s each on 16 vCPUs, summing to 31 s.", "Together these used 39 vCPU-minutes."]}}